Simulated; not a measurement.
{"formula": "Rb2PbCeS4", "space_group": "P2/m", "property": "effective masses", "method": {"name": "r²SCAN+rVV10 without spin–orbit coupling or phonons, as the bare bands' conductivity masses, averaged over each edge's carriers at 300 K", "program": "The DFT code and BoltzTraP2 26.3.1"}, "notes": ["A carrier's mass is the harmonic mean over directions.", "The distance to the next band is the least at one k-point, among the states within 0.1 eV of the edge.", "Spin–orbit coupling on its heavy atoms can change the masses markedly.", "Values are capped at 50 mₑ. A heavier mass is only rough, and the interpolation's noise can make it far too light.", "Coordinates of k are in the reciprocal axes of the conventional cell.", "The remaining notes are on the crystal's structure and ground state.", "r²SCAN leaves the 4f electron of trivalent Ce at the Fermi level, which can make an insulator a metal. A partly filled 4f shell has several states in r²SCAN, and a calculation can end in one that is up to 0.1 eV per atom above the lowest.", "Without spin–orbit coupling, the gap in r²SCAN+rVV10 of a compound of Pb, Bi or Po can be far wider than the real one, as it is in PbTe and Bi₂Te₃.", "With spin–orbit coupling a gap in r²SCAN+rVV10 is usually too narrow, so it needn't be nearer the real one than the gap without."], "caution": "Some of these results are doubtful; see the notes after them.", "structure": {"cell": {"a": 7.334, "b": 4.205, "c": 7.897, "beta": 107.48}, "sites": [["Rb", "1a", 0, 0, 0], ["Rb", "1e", 0.5, 0.5, 0], ["Pb", "1f", 0, 0.5, 0.5], ["Ce", "1g", 0.5, 0, 0.5], ["S", "2m", 0.2592, 0, 0.6999], ["S", "2n", 0.2855, 0.5, 0.3042]], "relaxed_in": "r²SCAN+rVV10", "starting_structure": "a calculated one from the Alexandria database"}, "values": {"electron_mass_mₑ": 19, "electron_masses_by_direction_mₑ": {"along b": 6.5, "at 11° from [101]": "over 50", "at 6° from [10−1]": "over 50"}, "electron_density_of_states_mass_mₑ": 24, "effective_density_of_conduction_states_at_300_K_per_cm3": 3e+21, "conduction_bottom_at": "zone-boundary point k = (0.5, 0.5, 0)", "distance_to_the_next_conduction_band_eV": 0.0, "hole_mass_mₑ": 0.94, "hole_masses_by_direction_mₑ": {"at 6° from a": 0.47, "along b": 1.3, "at 6° from the normal to the ab plane": 3.4}, "hole_density_of_states_mass_mₑ": 1.2, "effective_density_of_valence_states_at_300_K_per_cm3": 3.3e+19, "valence_top_at": "zone-boundary point k = (0.5, 0, 0)", "distance_to_the_next_valence_band_eV": 0.71}, "ground_state": {"method": "r²SCAN+rVV10", "program": "dft", "energy_above_hull_meV_per_atom": 1, "magnetic_order": "none"}, "notes_on_the_results": {"notes": ["Electrons, whose edge lies at the zone-boundary point k = (0.5, 0.5, 0): 6.49 mₑ along b, 250 at 11° from [101] and 1000 at 6° from [10−1], with a harmonic mean of 18.9. Their density-of-states mass, with all bands and valleys, is 24.1 mₑ. At the edge's own wavevector, the next band lies 0.02 eV higher. Among the states within 0.1 eV of the edge, that vertical distance falls to zero.", "HSE06 puts the conduction bottom at zone-boundary point k = (0, 0.5, 0.5), so the electrons' masses may differ from these.", "The gap of these bands, 0.66 eV, is well under HSE06's with spin–orbit coupling, 1.29, so their edges may be other states than the real ones, or have other shapes.", "The conduction band may be cerium's 4f, which r²SCAN misplaces.", "The remaining notes are on the crystal's structure and ground state.", "Its Ce comes out tetravalent, with no moment, which is doubtful in a compound without N, O, F or Cl: in our tests Ce was trivalent in all 30 such compounds that had a gap and a measured structure, though most of their formulas ask for that. So the real crystal, if it exists, may have moments on Ce, and then a narrower gap or none, whatever the method's usual error."], "on_the_method": {"known_error": "We have no test on bands as narrow as its electrons', whose masses depend strongly on the functional, and whose real carriers often hop as small polarons."}}, "run_times": {"this_property": ["r²SCAN+rVV10 single point with band energies, 5 runs (8 atoms, 100 k-points): from 8 s (bands at 72 k-points) to 11 s (bands at 320 k-points) on 16 vCPUs (AMD EPYC), summing to 43 s.", "BoltzTraP2, band interpolation and Boltzmann transport (8 atoms, 8 bands, 586 irreducible k-points): 7 s on 4 vCPUs (Intel Xeon).", "Together these used 12 vCPU-minutes."]}}